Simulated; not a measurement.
{"formula": "In2Te2S", "space_group": "C2/m", "property": "spin–orbit splittings at the band edges", "method": {"name": "r²SCAN with spin–orbit coupling", "program": "dft", "known_error": "In our tests on 11 semiconductors with no atom heavier than tellurium, r²SCAN's split-off energies were typically 5% under the measured ones (in Carrier and Wei, arXiv:cond-mat/0403409), while its gaps are usually too narrow, and its spin splittings have had only one test against measurement (Sakano et al., arXiv:1205.3005)."}, "notes": ["The bands, and so the gap, were made self-consistent with spin–orbit coupling, with no atom moved.", "The crystal has an inversion, which with time reversal keeps every level twofold, so no band's spins are split.", "Coordinates of k are in the reciprocal axes of the conventional cell.", "The remaining notes are on the crystal's structure and ground state.", "The gap in r²SCAN+rVV10 is typically 20 to 30% too narrow, by our tests.", "With spin–orbit coupling a gap in r²SCAN+rVV10 is usually too narrow, so it needn't be nearer the real one than the gap without."], "caution": "Some of these results are doubtful; see the notes after them.", "values": {"r²SCAN_gap_without_the_coupling_eV": 1.52, "r²SCAN_gap_with_the_coupling_eV": 1.41, "valence_top_at": "Γ", "conduction_bottom_at": "zone-boundary point k = (1, 0, 0)", "valence_spin_splitting_meV": 0, "valence_spin_splitting_coefficient_α_eV_Å": 0, "conduction_spin_splitting_meV": 0, "conduction_spin_splitting_coefficient_α_eV_Å": 0}, "structure": {"cell": {"a": 15.414, "b": 4.317, "c": 11.884, "beta": 118.47}, "sites": [["In", "4i", 0.1514, 0, 0.0056], ["In", "4i", 0.2192, 0, 0.3619], ["Te", "4i", 0.1454, 0, 0.5438], ["Te", "4i", 0.3676, 0, 0.1578], ["S", "4i", 0.0816, 0, 0.1502]], "relaxed_in": "r²SCAN+rVV10", "starting_structure": "a calculated one from the Alexandria database"}, "ground_state": {"method": "r²SCAN+rVV10", "program": "dft", "energy_above_hull_meV_per_atom": 65, "magnetic_order": "none"}, "notes_on_the_results": {"notes": ["Without the coupling, the valence edge at Γ has three levels within 309 meV. With it, the second pair of levels there lies 263 meV lower than the first, and the third 424 meV lower. The closest fit to one threefold level has a split-off energy of 208 meV. That doesn't count as a value, since levels so far apart may be unrelated, and fit by chance.", "Without the coupling, the conduction edge isn't a threefold level that lies clear of the other bands, so it gets no split-off energy."]}, "run_times": {"this_property": ["r²SCAN single point, 2 runs (10 atoms): 9 s (36 k-points) and 18 s (108 k-points) on 4 vCPUs (AMD EPYC).", "r²SCAN single point with band energies (10 atoms, 36 k-points, bands at 64 k-points): 5 s on 16 vCPUs (AMD EPYC).", "r²SCAN single point with band energies, 2 runs (10 atoms, 36 k-points): 13 s (bands at 10 k-points) and 15 s (bands at 26 k-points) on 4 vCPUs (AMD EPYC).", "r²SCAN+SOC single point with band energies (10 atoms, 36 k-points, with a search for the band edges over many further k-points): 14 s on 16 vCPUs (AMD EPYC).", "Together these used 8.7 vCPU-minutes."]}}